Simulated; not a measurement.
{"formula": "TaCrPt2", "space_group": "P4/mmm", "property": "plasma frequency and Fermi velocity", "method": {"name": "r²SCAN", "program": "The DFT code and BoltzTraP2 26.3.1", "known_error": "In our tests on 28 metals, its plasma frequencies missed the measured ones by 13% in the median and were mostly too high, most of all in the magnets Fe and FeSn, at 1.7 and 2.6 times the measured."}, "notes": ["BoltzTraP2 interpolated the bands from 294 irreducible k-points. The sums over the Fermi surface are at 300 K, without spin–orbit coupling. The plasma frequency is Drude's, unscreened. All electrons are taken to have one mean free path λ, which isn't calculated. Correlations that make electrons heavier are left out.", "These are the figures of the magnetic order that is given, and can change much with that order.", "The remaining notes are on the crystal's structure and ground state.", "r²SCAN puts the magnetic metals Cr, Fe and Co too low in energy beside many of their compounds, so one that has been made can seem unstable, most of all where that element is among its competing phases.", "r²SCAN can give a metal moments that are too large, or that the real one lacks, and can choose the wrong order."], "structure": {"cell": {"a": 3.912, "c": 3.957}, "sites": [["Ta", "1a", 0, 0, 0], ["Cr", "1c", 0.5, 0.5, 0], ["Pt", "2e", 0, 0.5, 0.5]], "relaxed_in": "r²SCAN", "starting_structure": "a calculated one from the Alexandria database"}, "values": {"plasma_frequency_eV": 4.77, "rms_fermi_velocity_1e5_m_per_s": 3.64, "resistivity_times_mean_free_path_1e-16_ohm_m2": 9.86, "lowest_plasma_frequency_eV": 4.34, "highest_plasma_frequency_eV": 5.52, "resistivity_times_mean_free_path_along_best_axis_1e-16_ohm_m2": 8.28, "resistivity_times_mean_free_path_along_worst_axis_1e-16_ohm_m2": 10.9, "spin_polarisation_of_current_percent": -44}, "ground_state": {"method": "r²SCAN", "program": "dft", "energy_above_hull_meV_per_atom": 89, "magnetic_order": "ferromagnetic"}, "notes_on_the_results": {"notes": ["The plasma frequency is 4.34 eV in the ab plane and 5.52 along c, with a root mean square of 4.77.", "The resistivity times λ is 10.9 × 10⁻¹⁶ Ω m² in the ab plane and 8.28 along c, with a harmonic mean of 9.86.", "The mean plasma frequency is 2.52 eV for the majority spin and 4.05 eV for the minority spin, which add in squares. In these sums the two spins have 0.36 and 0.63 states per eV and atom, with root-mean-square velocities of 3.19 and 3.87 × 10⁵ m/s. With one relaxation time, the current's spin polarisation is 44%, in favour of the minority spin."]}, "run_times": {"this_property": ["r²SCAN single point with band energies, 3 runs (4 atoms, 3,528 k-points, spin-polarised): from 12 s (bands at 128 k-points) to 16 s (bands at 320 k-points) on 16 vCPUs (AMD EPYC), summing to 42 s.", "BoltzTraP2, band interpolation and Boltzmann transport, 2 runs (4 atoms, 12 bands): 14 s (128 irreducible k-points) and 19 s (294 irreducible k-points) on 4 vCPUs (AMD EPYC).", "Together these used 13 vCPU-minutes."]}}